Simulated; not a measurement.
{"material": "amorphous SiO₂/largely crystalline HfO₂ with an oxide layer of 75% P and 25% Ga", "family": "dipole layers between amorphous silica and largely crystalline hafnia", "design": {"dopant": "P", "codopant": "Ga", "share": 25}, "added_cations_1e14_per_cm2": {"Ga": 1.81, "P": 5.44}, "method": "Learned potentials made this structure. NEP89 quenched the two films, and PET-MAD relaxed them, and then, with every mass set to 25 u, melted the middle of the stack at 5000 K, held it at 3200 K for 4.5 ps, cooled it to 1400 K in 9 ps and then to 100 K, and relaxed it. r²SCAN at 500 eV (PAW, Γ point, dipole correction) then relaxed it for up to 12 steps, towards 0.12 eV/Å. Atoms tagged 0 stayed where the potentials put them, and those tagged 2 moved as one body. The undoped stacks' and crystalline oxides' values were calculated beforehand in the DFT code, with the same PAW files. A threshold shift is the vacuum step of a blank, which is the same stack with a layer of HfO₂, less this stack's. In trials with P alone, no chain of bonds joined the silica to the hafnia in 3 of 16 cells. The shift of such a cell is that of two separate faces with the oxide between them, and not of a bonded gate stack.", "check_against_measurements": "This method missed its check: for six elements, differences between mean shifts were 0.32 V off, where 0.25 was allowed and predicting no change gives 0.44. That supports a large change's direction, and not its size. The other quantities are unchecked. No measured shift was compared for Ga. No measured shift was compared for P.", "limits": "There is no silicon channel, gate metal or fixed charge, and the layer was put at the interface by hand. The potentials have no explicit long-range electrostatics. PET-MAD's energies favour large dipoles more than r²SCAN's do, so it probably exaggerates differences between layers. The slab's free faces can set its gap. The melt's height is fixed by an assumed volume for each oxide, which the added thickness mostly repeats.", "note": "This is one small glass. Its step scatters from glass to glass by 0.6 to 1.2 V, depending on the layer, so only the mean of many is a prediction. A state's shares are as the DFT code divides it among the atoms, and another division would give other shares.", "zero_of_the_shifts": "The blank only adds HfO₂ to HfO₂, which should shift nothing, yet its vacuum step lies 0.26 ± 0.05 V from that of the stack with no layer, for an unknown cause. So the zero of these shifts is unsure by about that much, and those from the blank were mostly more negative than the measured ones.", "threshold_shift_of_all_cells_V": {"mean": -0.287, "standard_error": 0.1, "cells": 124, "mean_from_the_stack_with_no_layer": -0.021}, "r2SCAN": {"vacuum_step_hafnia_less_silica_eV": -1.517, "slab_gap_eV": 3.519, "highest_filled_state_shares": {"O": 0.94, "Si": 0.0, "Hf": 0.02, "Ga": 0.0, "P": 0.04}, "lowest_empty_state_shares": {"O": 0.4, "Si": 0.0, "Hf": 0.6, "Ga": 0.0, "P": 0.0}, "threshold_shift_V": 0.75, "largest_force_left_eV_per_angstrom": 0.053, "dopants": {"Ga": {"effective_coordination_number": 3.69, "oxygen_bond_angstrom": 1.817, "share_of_its_oxygens_on_Si": 0.38, "share_of_its_oxygens_on_Hf": 0.38}, "P": {"effective_coordination_number": 3.84, "oxygen_bond_angstrom": 1.534, "share_of_its_oxygens_on_Si": 0.18, "share_of_its_oxygens_on_Hf": 0.5}}, "Si_O_Si_bridges": 45, "oxygens_on_one_Si": 6, "O_O_bonds": 0}, "structure_from_the_learned_potentials": {"cell_angstrom": [10.5, 10.5, 30.0], "elements": "O Si Si O O Si Si O O Si O O O O O O Si Si O O O O O Si O O O O O Si O O Si Si Si O O O O O Si O Si O O Si O Si O O O O O O Si Si Si O Si O Si O O O O O Si Si Si O O O O O Hf O O O O O Hf O Hf O Hf O O O O Hf O O O O O Hf O Hf Hf O Hf O O Hf Hf O O O O Hf O O Hf O O Hf Hf O Hf Hf O Hf Hf O O O Hf O O O O Hf O Hf O O Hf Hf O O O O O O O O O O O O O Ga O P O P P Ga O O O O O O P P O O P O", "tags": "10001001011011011111001100001111101001110010110010011001110010110010011122221221212122121122222112222121121211221221121211111121211221122211111111111111111111111111111111", "positions_angstrom": [[0.949, 3.693, 11.052], [0.858, 0.258, 6.617], [0.683, 7.931, 6.269], [0.767, 7.976, 7.899], [7.17, 2.563, 12.491], [5.648, 7.048, 6.524], [1.409, 3.101, 6.682], [5.265, 5.949, 12.948], [6.904, 7.275, 5.471], [3.135, 1.565, 11.967], [0.57, 8.558, 12.07], [8.52, 2.298, 8.144], [4.591, 2.301, 11.857], [6.147, 0.154, 12.009], [2.857, 6.079, 7.989], [3.246, 0.058, 12.434], [5.888, 5.231, 14.22], [6.062, 1.716, 11.644], [9.441, 6.988, 11.198], [2.109, 8.951, 10.048], [10.346, 3.455, 6.424], [1.143, 9.414, 5.735], [2.143, 2.398, 12.969], [9.674, 8.57, 11.233], [4.306, 6.373, 5.868], [8.108, 4.556, 6.923], [7.948, 8.412, 7.556], [8.141, 2.042, 5.671], [8.236, 9.182, 11.691], [7.642, 2.577, 9.44], [8.487, 4.714, 11.78], [1.817, 6.505, 10.513], [5.37, 6.753, 11.521], [8.178, 8.204, 5.935], [6.702, 9.379, 11.223], [1.36, 10.481, 8.14], [1.685, 6.778, 5.741], [2.511, 1.723, 10.457], [6.495, 9.338, 9.608], [3.109, 7.78, 12.384], [8.206, 0.493, 6.225], [6.148, 6.028, 7.672], [8.616, 3.12, 11.997], [6.993, 0.261, 7.32], [5.201, 1.196, 14.303], [1.916, 7.946, 11.334], [1.627, 2.932, 8.269], [8.802, 3.104, 6.748], [9.997, 9.282, 9.803], [5.395, 8.51, 7.253], [6.852, 3.969, 9.174], [8.838, 2.52, 10.523], [4.394, 6.461, 10.285], [9.749, 0.4, 6.739], [2.838, 5.842, 6.395], [1.986, 3.133, 9.863], [8.341, 5.945, 10.768], [6.839, 6.491, 10.936], [6.639, 9.308, 7.988], [1.596, 1.596, 6.049], [0.867, 3.344, 12.673], [2.412, 4.269, 6.109], [5.566, 8.354, 11.919], [6.461, 1.667, 10.048], [9.667, 7.594, 5.746], [8.064, 9.692, 5.23], [3.02, 5.865, 9.615], [0.899, 9.18, 8.99], [7.376, 5.182, 8.24], [8.533, 5.833, 9.157], [9.875, 2.755, 12.903], [3.133, 4.275, 9.841], [4.582, 6.578, 22.959], [4.252, 8.328, 24.769], [3.104, 10.078, 24.344], [7.061, 4.828, 24.723], [8.32, 4.875, 19.981], [9.505, 8.331, 24.767], [7.104, 10.082, 22.764], [9.224, 9.571, 16.58], [0.44, 1.328, 23.237], [0.548, 8.366, 21.137], [5.697, 4.827, 23.245], [7.914, 7.576, 19.145], [3.107, 3.078, 24.341], [1.809, 4.834, 24.72], [9.918, 0.664, 14.722], [7.11, 6.572, 22.762], [6.092, 3.24, 18.864], [7.161, 10.313, 20.621], [4.58, 3.078, 22.95], [4.578, 10.081, 22.959], [9.831, 6.582, 22.954], [1.807, 1.328, 24.71], [9.504, 4.834, 24.77], [1.912, 9.801, 20.63], [5.342, 6.425, 19.35], [8.36, 6.578, 24.347], [5.695, 1.33, 23.248], [9.502, 1.324, 24.765], [8.358, 3.079, 24.352], [8.561, 10.264, 19.086], [1.854, 3.082, 22.757], [1.796, 3.255, 20.676], [4.504, 4.422, 19.569], [7.11, 3.079, 22.765], [3.574, 2.753, 20.108], [9.83, 3.082, 22.961], [0.478, 3.18, 19.115], [9.965, 1.242, 19.255], [9.824, 10.078, 22.949], [7.063, 8.328, 24.715], [9.835, 4.639, 18.35], [1.854, 10.075, 22.756], [1.859, 6.578, 22.757], [7.354, 3.075, 20.558], [7.029, 6.484, 20.481], [4.249, 1.333, 24.769], [4.637, 8.414, 19.314], [3.106, 6.577, 24.345], [5.932, 4.65, 21.121], [2.164, 0.198, 17.516], [1.4, 6.556, 20.566], [7.839, 4.87, 17.021], [2.848, 5.16, 20.378], [6.028, 8.386, 21.09], [0.445, 4.832, 23.242], [5.719, 5.776, 15.815], [1.811, 8.33, 24.714], [2.966, 7.976, 20.422], [3.339, 10.099, 19.167], [8.358, 10.078, 24.346], [7.06, 1.332, 24.724], [7.716, 8.977, 17.698], [2.42, 3.782, 15.561], [4.251, 4.824, 24.764], [0.444, 8.332, 23.239], [5.692, 8.33, 23.245], [0.371, 6.163, 18.904], [8.605, 1.501, 20.831], [0.065, 1.116, 17.181], [8.604, 2.713, 18.479], [6.052, 1.379, 21.068], [6.13, 9.746, 18.964], [6.895, 2.419, 15.78], [1.772, 6.267, 15.457], [3.584, 4.464, 17.694], [0.519, 4.826, 21.231], [7.547, 5.438, 14.495], [3.87, 10.405, 16.426], [0.89, 4.538, 13.831], [4.038, 9.146, 13.14], [1.157, 9.793, 16.055], [4.824, 9.235, 16.189], [4.556, 2.7, 16.282], [1.22, 4.927, 15.334], [3.212, 3.318, 16.8], [7.18, 3.078, 17.427], [4.507, 8.171, 17.285], [0.824, 10.173, 19.026], [6.297, 9.618, 16.325], [4.594, 8.642, 14.78], [0.122, 4.514, 16.352], [2.512, 2.186, 17.492], [10.272, 0.056, 16.0], [5.532, 2.388, 15.06], [7.803, 7.259, 16.346], [5.382, 3.707, 14.207], [7.301, 5.913, 16.004], [0.904, 1.307, 20.993]]}, "structure_after_r2SCAN": {"cell_angstrom": [10.5, 10.5, 30.0], "elements": "O Si Si O O Si Si O O Si O O O O O O Si Si O O O O O Si O O O O O Si O O Si Si Si O O O O O Si O Si O O Si O Si O O O O O O Si Si Si O Si O Si O O O O O Si Si Si O O O O O Hf O O O O O Hf O Hf O Hf O O O O Hf O O O O O Hf O Hf Hf O Hf O O Hf Hf O O O O Hf O O Hf O O Hf Hf O Hf Hf O Hf Hf O O O Hf O O O O Hf O Hf O O Hf Hf O O O O O O O O O O O O O Ga O P O P P Ga O O O O O O P P O O P O", "tags": "10001001011011011111001100001111101001110010110010011001110010110010011122221221212122121122222112222121121211221221121211111121211221122211111111111111111111111111111111", "positions_angstrom": [[0.91, 3.701, 10.979], [0.858, 0.258, 6.617], [0.683, 7.931, 6.269], [0.767, 7.976, 7.899], [7.156, 2.575, 12.458], [5.648, 7.048, 6.524], [1.409, 3.101, 6.682], [5.169, 5.997, 12.828], [6.904, 7.275, 5.471], [3.111, 1.586, 11.928], [0.572, 8.546, 12.069], [8.52, 2.298, 8.144], [4.568, 2.313, 11.786], [6.13, 0.17, 11.99], [2.857, 6.079, 7.989], [3.201, 0.084, 12.407], [5.844, 5.3, 14.072], [6.043, 1.729, 11.614], [9.404, 7.017, 11.203], [2.109, 8.935, 10.038], [10.346, 3.455, 6.424], [1.143, 9.414, 5.735], [2.122, 2.442, 12.915], [9.676, 8.591, 11.24], [4.306, 6.373, 5.868], [8.108, 4.556, 6.923], [7.948, 8.412, 7.556], [8.141, 2.042, 5.671], [8.247, 9.23, 11.695], [7.64, 2.574, 9.434], [8.464, 4.72, 11.736], [1.804, 6.491, 10.514], [5.349, 6.798, 11.42], [8.178, 8.204, 5.935], [6.726, 9.414, 11.204], [1.36, 10.481, 8.14], [1.685, 6.778, 5.741], [2.491, 1.727, 10.423], [6.527, 9.355, 9.599], [3.126, 7.801, 12.338], [8.206, 0.493, 6.225], [6.148, 6.028, 7.672], [8.606, 3.133, 11.978], [6.993, 0.261, 7.32], [5.193, 1.272, 14.172], [1.907, 7.938, 11.322], [1.627, 2.932, 8.269], [8.802, 3.104, 6.748], [10.002, 9.295, 9.808], [5.395, 8.51, 7.253], [6.852, 3.969, 9.174], [8.831, 2.499, 10.522], [4.382, 6.523, 10.185], [9.749, 0.4, 6.739], [2.838, 5.842, 6.395], [1.985, 3.142, 9.84], [8.33, 5.963, 10.742], [6.822, 6.5, 10.877], [6.639, 9.308, 7.988], [1.596, 1.596, 6.049], [0.854, 3.392, 12.598], [2.412, 4.269, 6.109], [5.57, 8.384, 11.84], [6.453, 1.663, 10.024], [9.667, 7.594, 5.746], [8.064, 9.692, 5.23], [3.004, 5.87, 9.601], [0.899, 9.18, 8.99], [7.376, 5.182, 8.24], [8.544, 5.836, 9.14], [9.87, 2.815, 12.896], [3.137, 4.283, 9.851], [4.658, 6.71, 22.702], [4.328, 8.46, 24.513], [3.179, 10.21, 24.087], [7.136, 4.96, 24.467], [8.38, 4.998, 19.739], [9.581, 8.463, 24.51], [7.179, 10.213, 22.507], [9.366, 9.53, 16.375], [0.515, 1.46, 22.98], [0.616, 8.499, 20.879], [5.772, 4.959, 22.988], [7.973, 7.695, 18.91], [3.182, 3.21, 24.084], [1.884, 4.965, 24.463], [9.947, 0.548, 14.427], [7.185, 6.704, 22.505], [6.152, 3.383, 18.627], [7.245, 10.457, 20.37], [4.655, 3.21, 22.694], [4.654, 10.213, 22.702], [9.906, 6.714, 22.697], [1.883, 1.46, 24.453], [9.58, 4.965, 24.513], [1.973, 9.928, 20.368], [5.403, 6.544, 19.12], [8.435, 6.71, 24.09], [5.77, 1.462, 22.992], [9.578, 1.456, 24.508], [8.433, 3.211, 24.095], [8.646, 10.381, 18.838], [1.93, 3.214, 22.501], [1.851, 3.38, 20.426], [4.556, 4.548, 19.34], [7.185, 3.211, 22.509], [3.625, 2.869, 19.848], [9.906, 3.214, 22.705], [0.541, 3.304, 18.857], [10.03, 1.371, 18.97], [9.899, 10.21, 22.692], [7.139, 8.46, 24.459], [9.895, 4.773, 18.123], [1.93, 10.207, 22.5], [1.934, 6.71, 22.5], [7.42, 3.201, 20.318], [7.089, 6.601, 20.24], [4.324, 1.465, 24.513], [4.73, 8.538, 19.102], [3.182, 6.709, 24.088], [5.997, 4.772, 20.875], [2.239, 0.306, 17.25], [1.469, 6.682, 20.307], [7.88, 5.002, 16.801], [2.917, 5.281, 20.167], [6.09, 8.511, 20.842], [0.52, 4.964, 22.986], [5.695, 5.819, 15.671], [1.886, 8.462, 24.457], [3.029, 8.095, 20.161], [3.406, 10.196, 18.901], [8.433, 10.21, 24.089], [7.136, 1.464, 24.468], [7.794, 9.098, 17.466], [2.502, 3.951, 15.332], [4.326, 4.956, 24.508], [0.519, 8.464, 22.982], [5.768, 8.461, 22.988], [0.459, 6.283, 18.638], [8.679, 1.64, 20.565], [0.087, 1.172, 16.867], [8.669, 2.832, 18.217], [6.124, 1.511, 20.814], [6.209, 9.893, 18.742], [6.934, 2.542, 15.557], [1.802, 6.424, 15.248], [3.583, 4.584, 17.498], [0.57, 4.958, 20.973], [7.499, 5.555, 14.295], [3.94, 10.473, 16.199], [0.916, 4.665, 13.654], [4.082, 9.186, 13.013], [1.269, 9.855, 15.804], [4.973, 9.368, 15.981], [4.602, 2.818, 16.129], [1.272, 5.076, 15.135], [3.24, 3.447, 16.584], [7.237, 3.204, 17.197], [4.734, 8.289, 17.075], [0.904, 10.32, 18.762], [6.413, 9.854, 16.106], [4.774, 8.712, 14.602], [0.188, 4.637, 16.148], [2.501, 2.307, 17.221], [10.35, 0.046, 15.737], [5.549, 2.477, 14.891], [7.72, 7.39, 16.114], [5.358, 3.776, 14.025], [7.276, 6.023, 15.807], [0.964, 1.43, 20.739]]}, "run_times": ["melt and quench of 2 cells with the learned potential PET-MAD, 64 runs (170 atoms): 2,056 to 5,456 s each on 4 vCPUs (AMD EPYC, Intel Xeon).", "r²SCAN relaxation, 127 runs (170 atoms): 117 to 1,226 s each on 16 vCPUs (AMD EPYC, Intel Xeon).", "HSE06 single point, 4 runs (170 atoms): 515 to 1,251 s each on 16 vCPUs (AMD EPYC, Intel Xeon)."]}